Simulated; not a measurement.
{"formula": "NiS2O6", "space_group": "R3", "property": "electric field gradients and quadrupole couplings", "method": {"name": "r²SCAN+U+rVV10 (U = 2.4 eV on Ni)", "program": "our DFT code", "known_error": "In our tests on 74 crystals, none a known magnet or with a U, 83 quadrupole couplings lay typically 10% from the measured ones, but small ones can be far off, and in four salts with nearly degenerate d orbitals Fe's Mössbauer splittings were mostly 1.6 to 3 times too large."}, "notes": ["The gradients are for atoms at rest. Vzz is the tensor's principal value of largest size. A coupling is the size of eQVzz/h, for the isotope's tabulated quadrupole moment Q (Stone, IAEA, INDC(NDS)-0833, 2021). A site's number counts its element's sites in the structure's order.", "The gradient at Ni is less sure than the known error says. In our repeats of gradients over 0.3 × 10²¹ V/m² that passed our other checks, our DFT code's and VASP's sizes differed by over a quarter at 17 of 48 sites of Ni and 12 of 44 of Ir, against 4% of all others.", "The gradients are those of the magnetic state, whose order, uneven filling of the orbitals or slight distortion can give a site a gradient or an asymmetry that the structure's symmetry forbids. Where it makes a site's atoms differ, the largest is given. An NQR line leaves out the hyperfine field of that order, which would split it.", "The remaining notes are on the crystal's structure and ground state.", "In our tests on oxides of divalent Mn or Ni, the gap in r²SCAN with a U was mostly too narrow, by up to 1.8 eV.", "r²SCAN+U+rVV10 can choose the wrong magnetic order, or give one to a crystal that really has none."], "values": {"sites": {"Ni": {"Vzz_1e21_V_per_m2": 1.35, "asymmetry": 0.02, "isotope": "61Ni", "quadrupole_coupling_size_MHz": 5.28, "highest_NQR_line_MHz": 2.64}, "S1": {"Vzz_1e21_V_per_m2": -0.24, "asymmetry": 0.02, "isotope": "33S", "quadrupole_coupling_size_MHz": 0.404, "highest_NQR_line_MHz": 0.202}, "S2": {"Vzz_1e21_V_per_m2": -0.191, "asymmetry": 0.03, "isotope": "33S", "quadrupole_coupling_size_MHz": 0.321, "highest_NQR_line_MHz": 0.16}, "O1": {"Vzz_1e21_V_per_m2": 12.5, "asymmetry": 0.45, "Vzz_axis": "at right angles to c (towards a neighbouring S)", "isotope": "17O", "quadrupole_coupling_size_MHz": 7.73, "highest_NQR_line_MHz": 2.24}, "O2": {"Vzz_1e21_V_per_m2": 12.5, "asymmetry": 0.46, "Vzz_axis": "at right angles to c (towards a neighbouring S)", "isotope": "17O", "quadrupole_coupling_size_MHz": 7.72, "highest_NQR_line_MHz": 2.23}}}, "structure": {"cell": {"a": 4.888, "c": 16.311}, "sites": [["Ni", "3a", 0, 0, 0], ["S", "3a", 0, 0, 0.27], ["S", "3a", 0, 0, 0.3977], ["O", "9b", 0.0621, 0.705, 0.9171], ["O", "9b", 0.0633, 0.3564, 0.0839]], "relaxed_in": "r²SCAN+U+rVV10 (U = 2.4 eV on Ni)", "starting_structure": "a calculated one from the Alexandria database"}, "ground_state": {"method": "r²SCAN+U+rVV10", "program": "our DFT code", "energy_above_hull_meV_per_atom": 133, "magnetic_order": "antiferromagnetic"}, "notes_on_the_results": {"notes": ["By Löwdin's projections, O1's p orbital along the axis of Vzz holds 1.45 electrons, and the two across it 1.76 each on average; O2's p orbital along the axis of Vzz holds 1.45 electrons, and the two across it 1.76 each on average. These counts move charge from anions to cations, so they compare only between sites with like neighbours, and to about 0.03 electron. In our tests such counts followed large changes of a gradient, but not always those of about 10%."]}, "run_times": {"this_property": ["Our DFT code, r²SCAN+U+rVV10 single point with electric field gradients (18 atoms, 256 k-points, spin-polarised): 60 s on 16 vCPUs (AMD EPYC).", "Our DFT code, r²SCAN+U+rVV10 single point (18 atoms, 256 k-points, spin-polarised): 76 s on 16 vCPUs (AMD EPYC).", "Together these used 36 vCPU-minutes."]}}